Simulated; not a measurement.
{"formula": "C12H13N3S", "space_group": "P-1", "property": "effective masses", "method": {"name": "r²SCAN+rVV10 without spin–orbit coupling or phonons, as the bare bands' conductivity masses, averaged over each edge's carriers at 300 K", "program": "The DFT code and BoltzTraP2 26.3.1"}, "notes": ["A carrier's mass is the harmonic mean over directions.", "The distance to the next band is the least at one k-point, among the states within 0.1 eV of the edge.", "A density-of-states mass gives the effective density of states at 300 K, and can lie under the conductivity mass where a band isn't parabolic.", "Values are capped at 50 mₑ. A heavier mass is only rough, and the interpolation's noise can make it far too light.", "Coordinates of k are in the reciprocal axes of the conventional cell.", "The remaining notes are on the crystal's structure and ground state.", "In a crystal of molecules, the gap in r²SCAN+rVV10 was typically 35 to 45% narrower than by G₀W₀ in our tests."], "caution": "Some of these results are doubtful; see the notes after them.", "values": {"electron_mass_mₑ": 6.4, "electron_masses_by_direction_mₑ": {"at 6° from c": 3.8, "at 13° from the normal to the ac plane": 6.8, "at 13° from a": 18}, "electron_density_of_states_mass_mₑ": 7.8, "effective_density_of_conduction_states_at_300_K_per_cm3": 5.5e+20, "conduction_bottom_at": "near k = (0.28, −0.33, 0)", "distance_to_the_next_conduction_band_eV": 0.05, "hole_mass_mₑ": 15, "hole_masses_by_direction_mₑ": {"at 3° from [011]": 6.0, "at 8° from the normal to the bc plane": 35, "at 21° from b": "over 50"}, "hole_density_of_states_mass_mₑ": 13, "effective_density_of_valence_states_at_300_K_per_cm3": 1.2e+21, "valence_top_at": "zone-boundary point k = (0.5, 0, −0.5)", "distance_to_the_next_valence_band_eV": 0.03}, "structure": {"cell": {"a": 5.941, "b": 7.135, "c": 13.182, "alpha": 100.16, "beta": 92.89, "gamma": 92.93}, "sites": [["C", "2i", 0.0188, 0.2231, 0.3189], ["C", "2i", 0.0314, 0.2355, 0.4295], ["C", "2i", 0.1158, 0.839, 0.9074], ["C", "2i", 0.1179, 0.3389, 0.7782], ["C", "2i", 0.1909, 0.2669, 0.2627], ["C", "2i", 0.2116, 0.2449, 0.5015], ["C", "2i", 0.2223, 0.2527, 0.6913], ["C", "2i", 0.2272, 0.3507, 0.8749], ["C", "2i", 0.4208, 0.3421, 0.3079], ["C", "2i", 0.4311, 0.1754, 0.7002], ["C", "2i", 0.4382, 0.2772, 0.885], ["C", "2i", 0.4614, 0.8112, 0.2025], ["H", "2i", 0.0437, 0.601, 0.2307], ["H", "2i", 0.1457, 0.825, 0.7182], ["H", "2i", 0.1357, 0.8552, 0.9912], ["H", "2i", 0.1521, 0.9773, 0.8854], ["H", "2i", 0.148, 0.4199, 0.9428], ["H", "2i", 0.2323, 0.7367, 0.8724], ["H", "2i", 0.2987, 0.8716, 0.1959], ["H", "2i", 0.3921, 0.2477, 0.4957], ["H", "2i", 0.4066, 0.4571, 0.3737], ["H", "2i", 0.5199, 0.3991, 0.2515], ["H", "2i", 0.4784, 0.7122, 0.039], ["H", "2i", 0.5109, 0.1079, 0.6323], ["H", "2i", 0.4853, 0.7682, 0.6643], ["N", "2i", 0.1118, 0.7582, 0.4203], ["N", "2i", 0.1154, 0.248, 0.5926], ["N", "2i", 0.1628, 0.767, 0.5181], ["S", "2i", 0.1715, 0.2468, 0.1285]], "relaxed_in": "r²SCAN+rVV10", "starting_structure": "a measured one from the Crystallography Open Database"}, "ground_state": {"method": "r²SCAN+rVV10", "program": "dft", "energy_above_hull_meV_per_atom": 236, "magnetic_order": "none"}, "notes_on_the_results": {"notes": ["Holes, whose edge lies at the zone-boundary point k = (0.5, 0, −0.5): 6.05 mₑ at 3° from [011], 35.1 at 8° from the normal to the bc plane and 93 at 21° from b, with a harmonic mean of 14.7. Their density-of-states mass, with all bands and valleys, is 12.8 mₑ. At the edge's own wavevector, the next band lies 0.11 eV lower. Among the states within 0.1 eV of the edge, that vertical distance falls to about 0.03 eV.", "HSE06 puts the valence top at zone-boundary point k = (0.5, −0.5, 0), so the holes' masses may differ from these."], "on_the_method": {"known_error": "We have no test on crystals of molecules or on bands as narrow as its electrons' and holes', whose masses depend strongly on the functional, and whose real carriers often hop as small polarons."}}, "run_times": {"this_property": ["r²SCAN+rVV10 single point with band energies, 5 runs (58 atoms, 24 k-points): from 10 s (bands at 55 k-points) to 1.8 min (bands at 320 k-points) on 16 vCPUs, summing to 4.2 min.", "BoltzTraP2, band interpolation and Boltzmann transport (58 atoms, 6 bands, 322 irreducible k-points): 3 s on 4 vCPUs (AMD EPYC).", "Together these used 67 vCPU-minutes."]}}